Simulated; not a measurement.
{"formula": "Sr5Ge2Bi", "space_group": "I4/mcm", "property": "electric field gradients and quadrupole couplings", "method": {"name": "r²SCAN", "program": "dft", "known_error": "In our tests on 74 crystals, none a known magnet or with a U, 83 quadrupole couplings lay typically 10% from the measured ones, but small ones can be far off, and in four salts with nearly degenerate d orbitals Fe's Mössbauer splittings were mostly 1.6 to 3 times too large."}, "notes": ["The gradients are for atoms at rest. Vzz is the tensor's principal value of largest size. A coupling is the size of eQVzz/h, for the isotope's tabulated quadrupole moment Q (Stone, IAEA, INDC(NDS)-0833, 2021, and for Bi arXiv:2503.19488). A site's number counts its element's sites in the structure's order. The gradients are calculated with harder PAW data than usual, which can change the gradients at elements other than Bi by about a tenth.", "Spin–orbit coupling is left out, which can move the gradients at and beside Bi. In our tests it moved some heavy elements' by next to nothing, and Bi's in Bi₂Se₃ by over half.", "The gradients are those of the magnetic state, whose order, uneven filling of the orbitals or slight distortion can give a site a gradient or an asymmetry that the structure's symmetry forbids. Where it makes a site's atoms differ, the largest is given. An NQR line leaves out the hyperfine field of that order, which would split it."], "caution": "Some of these results are doubtful; see the notes after them.", "values": {"sites": {"Sr1": {"Vzz_1e21_V_per_m2": 9.61, "asymmetry": 0.0, "isotope": "87Sr", "quadrupole_coupling_size_MHz": 70.8, "highest_NQR_line_MHz": 11.8}, "Sr2": {"Vzz_1e21_V_per_m2": 2.07, "asymmetry": 0.81, "isotope": "87Sr", "quadrupole_coupling_size_MHz": 15.3, "highest_NQR_line_MHz": 2.41}, "Ge": {"Vzz_1e21_V_per_m2": 14.6, "asymmetry": 0.13, "isotope": "73Ge", "quadrupole_coupling_size_MHz": 69.2, "highest_NQR_line_MHz": 11.5}, "Bi": {"Vzz_1e21_V_per_m2": 11.3, "asymmetry": 0.0, "Vzz_axis": "along c (towards a neighbouring Sr)", "isotope": "209Bi", "quadrupole_coupling_size_MHz": 115, "highest_NQR_line_MHz": 19.2}}}, "structure": {"cell": {"a": 8.363, "c": 15.716}, "sites": [["Sr", "4c", 0, 0, 0], ["Sr", "16l", 0.1687, 0.6687, 0.1388], ["Ge", "8h", 0.384, 0.884, 0], ["Bi", "4a", 0, 0, 0.25]], "relaxed_in": "r²SCAN", "starting_structure": "a calculated one from the Alexandria database"}, "ground_state": {"method": "r²SCAN", "program": "dft", "energy_above_hull_meV_per_atom": 0, "magnetic_order": "ferromagnetic", "kind_of_order_is_decided_in_this_method": false}, "notes_on_the_results": {"notes": ["By Löwdin's projections, Bi's p orbital along the axis of Vzz holds 1.29 electrons, and the two across it 1.33 each on average. These counts move charge from anions to cations, so they compare only between sites with like neighbours, and to about 0.03 electron. In our tests an imbalance of under 0.2 electron followed the gradient poorly.", "At Sr1, Sr2 and Ge, a coarser mesh of k-points may change the gradient by up to a quarter, or by 0.04 × 10²¹ V/m² where it is small.", "Where the asymmetry is near 1, Vzz's sign and axis say little.", "The remaining notes are on the crystal's structure and ground state.", "The magnetic order is undecided, since a rougher run with opposed spins, which are slight within the atomic spheres, ended near or below parallel spins and wasn't followed up. DFT often gives a metal weak moments that the real one lacks, so this one's may not be real."]}, "run_times": {"this_property": ["r²SCAN single point with electric field gradients, 2 runs (16 atoms, spin-polarised, 800 eV cutoff): 97 s (200 k-points) and 2.4 min (392 k-points) on 16 vCPUs (AMD EPYC).", "r²SCAN single point (16 atoms, 200 k-points, spin-polarised): 63 s on 16 vCPUs (AMD EPYC).", "Together these used 81 vCPU-minutes."]}}